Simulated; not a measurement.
{"formula": "Zr2TiAuO", "space_group": "P4/mmm", "property": "a calculation that gave no result", "of": {"calculation": "magnetocrystalline anisotropy", "settings": {"functional": "r2SCAN", "self-consistent": false}}, "method": {"name": "magnetocrystalline anisotropy, for the crystal as relaxed in r²SCAN", "program": "dft"}, "notes": ["The remaining notes are on the crystal's structure and ground state.", "r²SCAN can give a metal moments that are too large, or that the real one lacks, and can choose the wrong order."], "caution": "The crystal's structure or ground state is in some doubt; see the notes after the results.", "structure": {"cell": {"a": 4.467, "c": 4.088}, "sites": [["Zr", "2e", 0, 0.5, 0.5], ["Ti", "1a", 0, 0, 0], ["Au", "1c", 0.5, 0.5, 0], ["O", "1b", 0, 0, 0.5]], "relaxed_in": "r²SCAN", "starting_structure": "a calculated one from the Alexandria database"}, "ground_state": {"method": "r²SCAN", "program": "dft", "energy_above_hull_meV_per_atom": 45, "magnetic_order": "antiferromagnetic"}, "notes_on_the_results": {"notes": ["The anisotropy is not settled, since the spins' response to spin–orbit coupling could not be solved.", "The remaining notes are on the crystal's structure and ground state.", "In its magnetic order, a distortion strains the crystal by up to 0.2%, which is averaged out in the structure that is given."]}, "run_times": {"this_calculation": ["r²SCAN single point with force-theorem magnetic anisotropy, stopped by an error (10 atoms, 216 k-points, spin-polarised): 56 s on 16 vCPUs (Intel Xeon)."]}}